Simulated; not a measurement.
{"material": "amorphous SiO₂/largely crystalline HfO₂ with an oxide layer of 50% In and 50% Sc", "family": "dipole layers between amorphous silica and largely crystalline hafnia", "design": {"dopant": "In", "codopant": "Sc", "share": 50}, "added_cations_1e14_per_cm2": {"In": 3.63, "Sc": 3.63}, "method": "Learned potentials made this structure. NEP89 quenched the two films, and PET-MAD relaxed them, and then, with every mass set to 25 u, melted the middle of the stack at 5000 K, held it at 3200 K for 4.5 ps, cooled it to 1400 K in 9 ps and then to 100 K, and relaxed it. r²SCAN at 500 eV (PAW, Γ point, dipole correction) then relaxed it for up to 12 steps, towards 0.12 eV/Å. Atoms tagged 0 stayed where the potentials put them, and those tagged 2 moved as one body. The undoped stacks' and crystalline oxides' values were calculated beforehand in the DFT code, with the same PAW files. A threshold shift is the vacuum step of a blank, which is the same stack with a layer of HfO₂, less this stack's.", "check_against_measurements": "This method missed its check: for six elements, differences between mean shifts were 0.32 V off, where 0.25 was allowed and predicting no change gives 0.44. That supports a large change's direction, and not its size. The other quantities are unchecked. No measured shift was compared for In. Measured with Sc alone, in other stacks: −0.05 V for a whole film of its oxide, with fixed charge taken out (Adachi et al., ECS Transactions 11(4), 157, 2007).", "limits": "There is no silicon channel, gate metal or fixed charge, and the layer was put at the interface by hand. The potentials have no explicit long-range electrostatics. PET-MAD's energies favour large dipoles more than r²SCAN's do, so it probably exaggerates differences between layers. The slab's free faces can set its gap. The melt's height is fixed by an assumed volume for each oxide, which the added thickness mostly repeats.", "note": "This is one small glass. Its step scatters from glass to glass by 0.6 to 1.2 V, depending on the layer, so only the mean of many is a prediction. A state's shares are as the DFT code divides it among the atoms, and another division would give other shares.", "zero_of_the_shifts": "The blank only adds HfO₂ to HfO₂, which should shift nothing, yet its vacuum step lies 0.26 ± 0.05 V from that of the stack with no layer, for an unknown cause. So the zero of these shifts is unsure by about that much, and those from the blank were mostly more negative than the measured ones. This layer's mean shift is negative from the blank and positive from the stack with no layer, so the calculation doesn't show which way it moves a threshold.", "threshold_shift_of_all_cells_V": {"mean": -0.08, "standard_error": 0.066, "cells": 127, "mean_from_the_stack_with_no_layer": 0.192}, "r2SCAN": {"vacuum_step_hafnia_less_silica_eV": -1.732, "slab_gap_eV": 3.249, "highest_filled_state_shares": {"O": 0.95, "Si": 0.0, "Hf": 0.01, "In": 0.01, "Sc": 0.03}, "lowest_empty_state_shares": {"O": 0.57, "Si": 0.04, "Hf": 0.07, "In": 0.3, "Sc": 0.03}, "threshold_shift_V": 0.207, "largest_force_left_eV_per_angstrom": 0.105, "dopants": {"In": {"effective_coordination_number": 4.62, "oxygen_bond_angstrom": 2.098, "share_of_its_oxygens_on_Si": 0.47, "share_of_its_oxygens_on_Hf": 0.47}, "Sc": {"effective_coordination_number": 4.4, "oxygen_bond_angstrom": 2.029, "share_of_its_oxygens_on_Si": 0.33, "share_of_its_oxygens_on_Hf": 0.56}}, "Si_O_Si_bridges": 41, "oxygens_on_one_Si": 14, "O_O_bonds": 0}, "structure_from_the_learned_potentials": {"cell_angstrom": [10.5, 10.5, 29.0], "elements": "O Si Si O O O Si O O O O Si O Si Si O Si Si O O O Si Si O O O O O O O O O Si O O O Si Si O O O Si O O O O Si O Si O Si O O O O Si O O Si Si O O Si Si O O Si O Si O O O Hf O O Hf O O Hf O O O Hf Hf Hf O O Hf O O Hf O O Hf O O O Hf O O O O O O Hf Hf O O O O O O O O O O O Hf Hf O O O O O O Hf Hf O O Hf O O Hf Hf Hf O O O O Hf O Hf Hf Hf In In O In O O O Sc O Sc O O O O In O O Sc Sc O", "tags": "11011110011110101111101110110111100101000000001100000110011111001001000012212211222112212211122211111112211121121222122111212212221122222111122111111111111111111111", "positions_angstrom": [[1.297, 2.354, 9.76], [1.615, 7.874, 9.65], [0.545, 3.571, 9.075], [2.184, 1.0, 11.883], [0.06, 4.6, 10.233], [9.746, 10.11, 11.06], [10.428, 3.68, 15.122], [4.433, 6.752, 5.488], [5.133, 9.379, 5.984], [5.215, 9.815, 10.704], [4.855, 5.484, 9.729], [9.928, 5.986, 10.797], [3.28, 6.173, 11.954], [8.955, 9.348, 7.124], [2.857, 7.712, 12.316], [5.259, 4.156, 5.544], [3.531, 4.645, 12.386], [6.616, 9.061, 11.101], [0.082, 7.888, 15.676], [3.566, 1.234, 9.732], [9.284, 5.824, 12.242], [8.358, 6.497, 8.378], [0.601, 8.465, 14.254], [7.46, 2.662, 12.352], [8.928, 3.132, 15.376], [4.256, 7.725, 7.925], [8.613, 6.395, 9.934], [0.314, 7.297, 10.406], [6.817, 6.023, 8.302], [4.024, 8.5, 13.092], [7.459, 9.75, 12.372], [6.502, 7.503, 11.374], [5.045, 0.589, 9.689], [9.848, 2.943, 8.1], [9.446, 10.3, 8.338], [1.618, 7.511, 13.407], [4.066, 5.213, 5.922], [2.556, 2.028, 10.729], [5.896, 3.523, 7.954], [5.955, 1.586, 6.028], [10.474, 4.151, 5.811], [6.244, 3.152, 6.408], [1.408, 8.662, 8.161], [2.59, 8.597, 5.92], [10.284, 9.016, 6.199], [8.441, 7.936, 7.698], [7.254, 2.525, 10.78], [7.542, 9.554, 9.831], [6.064, 0.06, 6.642], [7.864, 3.404, 6.222], [1.165, 8.214, 6.628], [2.559, 4.74, 5.474], [1.379, 4.453, 7.977], [5.905, 1.794, 10.331], [2.049, 6.218, 17.645], [1.242, 4.994, 6.426], [0.971, 6.608, 6.457], [2.435, 6.52, 9.338], [9.068, 9.902, 12.542], [8.81, 0.071, 9.796], [2.44, 8.511, 10.924], [7.055, 4.106, 10.242], [9.262, 3.897, 6.886], [3.867, 6.323, 8.715], [3.025, 3.498, 11.347], [5.434, 0.229, 8.142], [4.122, 8.143, 6.327], [5.043, 4.255, 12.866], [6.134, 4.733, 9.015], [9.126, 5.378, 7.528], [7.634, 10.082, 6.485], [3.843, 5.244, 7.521], [4.083, 2.518, 18.011], [5.612, 7.766, 21.709], [5.611, 10.489, 21.516], [2.295, 5.224, 15.736], [9.111, 7.765, 21.708], [7.363, 5.279, 23.47], [4.484, 3.077, 14.528], [0.595, 3.907, 19.382], [9.114, 10.488, 21.516], [0.361, 2.838, 23.52], [9.112, 3.986, 23.097], [9.237, 5.236, 19.296], [0.214, 2.362, 18.104], [3.861, 5.28, 23.471], [9.11, 2.514, 21.708], [3.653, 7.736, 17.738], [3.861, 8.088, 23.523], [7.361, 2.838, 23.526], [8.958, 0.002, 19.279], [7.229, 5.385, 16.458], [7.189, 6.259, 14.05], [9.113, 9.235, 23.099], [0.362, 8.087, 23.522], [0.362, 0.03, 23.473], [9.492, 6.22, 17.615], [2.068, 5.241, 19.478], [9.865, 8.848, 19.065], [2.848, 4.436, 13.911], [7.373, 5.972, 19.807], [7.322, 8.074, 15.976], [3.632, 4.006, 19.273], [0.36, 5.28, 23.471], [2.112, 3.985, 23.097], [6.518, 9.772, 16.492], [3.762, 6.542, 19.809], [4.609, 9.028, 16.243], [7.361, 0.028, 23.473], [8.901, 3.49, 18.352], [3.65, 1.332, 14.399], [9.113, 5.239, 21.513], [5.856, 3.62, 18.305], [2.112, 10.488, 21.516], [5.612, 5.24, 21.515], [5.612, 2.514, 21.71], [7.326, 1.166, 19.959], [5.612, 3.986, 23.098], [7.361, 6.65, 21.997], [0.398, 6.47, 19.857], [0.895, 3.367, 16.434], [1.945, 8.968, 17.978], [2.112, 2.514, 21.708], [7.176, 9.615, 18.432], [3.862, 2.838, 23.524], [3.861, 1.399, 21.999], [5.506, 5.349, 19.296], [7.362, 8.087, 23.525], [2.111, 5.239, 21.514], [2.112, 9.235, 23.098], [0.402, 1.002, 19.789], [4.132, 9.244, 19.122], [0.361, 6.65, 21.996], [5.612, 9.236, 23.099], [0.36, 1.399, 21.998], [2.111, 7.766, 21.706], [3.862, 0.029, 23.474], [3.926, 1.256, 19.837], [9.436, 0.715, 13.422], [2.289, 10.468, 19.294], [2.217, 1.486, 17.947], [7.361, 1.4, 21.999], [3.861, 6.65, 21.997], [5.675, 0.073, 19.414], [1.023, 1.158, 13.469], [8.823, 6.502, 15.534], [8.426, 1.636, 10.059], [3.634, 9.819, 14.549], [6.263, 2.876, 15.233], [0.519, 3.037, 13.801], [0.174, 5.302, 15.099], [7.262, 5.857, 12.179], [9.392, 0.972, 17.615], [5.945, 6.617, 15.69], [9.791, 8.676, 13.313], [7.031, 0.354, 15.033], [5.37, 0.972, 17.602], [3.69, 6.599, 15.739], [7.415, 3.427, 16.91], [5.349, 6.677, 17.812], [1.47, 9.865, 14.495], [0.296, 7.704, 17.88], [7.835, 1.89, 14.119], [3.641, 3.701, 16.319]]}, "structure_after_r2SCAN": {"cell_angstrom": [10.5, 10.5, 29.0], "elements": "O Si Si O O O Si O O O O Si O Si Si O Si Si O O O Si Si O O O O O O O O O Si O O O Si Si O O O Si O O O O Si O Si O Si O O O O Si O O Si Si O O Si Si O O Si O Si O O O Hf O O Hf O O Hf O O O Hf Hf Hf O O Hf O O Hf O O Hf O O O Hf O O O O O O Hf Hf O O O O O O O O O O O Hf Hf O O O O O O Hf Hf O O Hf O O Hf Hf Hf O O O O Hf O Hf Hf Hf In In O In O O O Sc O Sc O O O O In O O Sc Sc O", "tags": "11011110011110101111101110110111100101000000001100000110011111001001000012212211222112212211122211111112211121121222122111212212221122222111122111111111111111111111", "positions_angstrom": [[1.332, 2.402, 9.809], [1.613, 7.894, 9.638], [0.545, 3.571, 9.075], [2.406, 1.199, 11.923], [0.034, 4.602, 10.216], [9.761, 10.129, 11.03], [10.609, 4.045, 14.932], [4.433, 6.752, 5.488], [5.133, 9.379, 5.984], [5.21, 9.866, 10.693], [4.858, 5.483, 9.73], [9.929, 5.994, 10.798], [3.344, 6.396, 11.846], [8.955, 9.348, 7.124], [2.927, 7.922, 12.227], [5.259, 4.156, 5.544], [3.663, 4.872, 12.222], [6.61, 9.11, 11.094], [0.253, 8.215, 15.629], [3.633, 1.362, 9.671], [9.272, 5.808, 12.231], [8.358, 6.497, 8.378], [0.723, 8.737, 14.185], [7.498, 2.828, 12.313], [9.117, 3.546, 15.29], [4.256, 7.725, 7.925], [8.628, 6.438, 9.932], [0.349, 7.293, 10.443], [6.817, 6.023, 8.302], [4.114, 8.719, 12.954], [7.468, 9.799, 12.361], [6.485, 7.552, 11.353], [5.076, 0.638, 9.675], [9.848, 2.943, 8.1], [9.446, 10.3, 8.338], [1.727, 7.749, 13.363], [4.066, 5.213, 5.922], [2.678, 2.178, 10.689], [5.896, 3.523, 7.954], [5.955, 1.586, 6.028], [10.474, 4.151, 5.811], [6.244, 3.152, 6.408], [1.408, 8.662, 8.161], [2.59, 8.597, 5.92], [10.284, 9.016, 6.199], [8.441, 7.936, 7.698], [7.303, 2.575, 10.754], [7.533, 9.605, 9.826], [6.064, 0.06, 6.642], [7.864, 3.404, 6.222], [1.165, 8.214, 6.628], [2.559, 4.74, 5.474], [1.379, 4.453, 7.977], [5.963, 1.804, 10.358], [2.253, 6.626, 17.447], [1.242, 4.994, 6.426], [0.971, 6.608, 6.457], [2.44, 6.538, 9.342], [9.068, 10.01, 12.512], [8.815, 0.096, 9.783], [2.429, 8.658, 10.838], [7.11, 4.125, 10.18], [9.262, 3.897, 6.886], [3.867, 6.323, 8.715], [3.156, 3.678, 11.229], [5.434, 0.229, 8.142], [4.122, 8.143, 6.327], [5.216, 4.575, 12.664], [6.134, 4.733, 9.015], [9.126, 5.378, 7.528], [7.634, 10.082, 6.485], [3.843, 5.244, 7.521], [4.276, 2.94, 17.856], [5.804, 8.212, 21.531], [5.802, 10.935, 21.338], [2.486, 5.583, 15.55], [9.303, 8.211, 21.53], [7.555, 5.725, 23.292], [4.71, 3.402, 14.387], [0.815, 4.345, 19.173], [9.306, 10.935, 21.338], [0.553, 3.284, 23.342], [9.303, 4.432, 22.919], [9.426, 5.627, 19.137], [0.434, 2.783, 17.918], [4.052, 5.726, 23.293], [9.301, 2.961, 21.53], [3.816, 8.18, 17.561], [4.052, 8.534, 23.344], [7.553, 3.284, 23.348], [9.147, 0.453, 19.086], [7.378, 5.748, 16.483], [7.298, 6.424, 14.004], [9.305, 9.681, 22.921], [0.554, 8.534, 23.344], [0.554, 0.476, 23.295], [9.708, 6.567, 17.456], [2.269, 5.693, 19.297], [9.973, 9.268, 18.876], [3.013, 4.666, 13.757], [7.566, 6.403, 19.635], [7.452, 8.403, 15.79], [3.809, 4.454, 19.078], [0.552, 5.726, 23.293], [2.304, 4.431, 22.919], [6.646, 10.084, 16.343], [3.949, 6.982, 19.653], [4.706, 9.416, 16.056], [7.553, 0.474, 23.295], [9.098, 3.852, 18.258], [4.009, 1.635, 14.305], [9.305, 5.685, 21.335], [6.05, 3.998, 18.237], [2.304, 10.934, 21.338], [5.804, 5.686, 21.336], [5.804, 2.961, 21.532], [7.517, 1.602, 19.776], [5.804, 4.432, 22.919], [7.553, 7.097, 21.819], [0.586, 6.909, 19.682], [1.121, 3.733, 16.211], [2.1, 9.367, 17.885], [2.304, 2.96, 21.53], [7.349, 10.034, 18.256], [4.053, 3.285, 23.345], [4.053, 1.845, 21.821], [5.711, 5.786, 19.116], [7.554, 8.533, 23.346], [2.302, 5.685, 21.336], [2.304, 9.681, 22.92], [0.589, 1.441, 19.61], [4.323, 9.686, 18.932], [0.552, 7.096, 21.818], [5.804, 9.682, 22.921], [0.552, 1.846, 21.82], [2.303, 8.212, 21.528], [4.053, 0.475, 23.296], [4.121, 1.696, 19.674], [9.459, 0.894, 13.279], [2.486, 10.902, 19.132], [2.418, 1.891, 17.778], [7.552, 1.846, 21.821], [4.053, 7.097, 21.818], [5.871, 0.512, 19.236], [0.975, 1.393, 13.272], [8.96, 6.798, 15.435], [8.476, 1.67, 10.066], [3.756, 10.157, 14.286], [6.479, 3.263, 15.125], [0.556, 3.298, 13.602], [0.364, 5.658, 14.89], [7.23, 5.893, 12.167], [9.618, 1.396, 17.41], [6.087, 6.918, 15.577], [9.846, 8.847, 13.324], [7.28, 0.71, 14.986], [5.556, 1.399, 17.432], [3.908, 6.91, 15.525], [7.596, 3.765, 16.838], [5.504, 7.128, 17.657], [1.572, 10.157, 14.334], [0.466, 8.096, 17.764], [8.044, 2.239, 14.084], [3.867, 4.081, 16.152]]}, "run_times": ["melt and quench of 2 cells with the learned potential PET-MAD, 64 runs (164 atoms): 2,557 to 7,213 s each on 4 vCPUs (AMD EPYC, Intel Xeon).", "r²SCAN relaxation, 128 runs (164 atoms): 101 to 719 s each on 16 vCPUs (AMD EPYC, Intel Xeon).", "HSE06 single point, 4 runs (164 atoms): 594 to 761 s each on 16 vCPUs (AMD EPYC, Intel Xeon)."]}